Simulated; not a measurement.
{"formula": "ReTe2", "space_group": "P-1", "property": "band gap", "method": {"name": "HSE06, without phonons or spin–orbit coupling, but for the values that name the coupling", "program": "dft"}, "notes": ["HSE06's band edges were sought on its k-mesh, at points where the ground state's bands lie at or near their edges, and where its own levels pointed to a narrower gap. So a place that symmetry doesn't fix is usually taken from those bands, and is only rough.", "The change that spin–orbit coupling makes to the gap is from HSE06 made self-consistent with it.", "In our tests on 16 gaps under 4 eV, HSE06 with the coupling was 0.2 eV narrower than measured on average, and it can be 1 eV narrower in an ionic crystal.", "Coordinates of k are in the reciprocal axes of the conventional cell."], "values": {"band_gap_eV": 0.89, "gap_type": "indirect", "valence_top_at": "near k = (−0.26, 0.13, 0.05)", "conduction_bottom_at": "near k = (0.28, −0.61, 0.18)", "least_direct_gap_eV": 1.1, "least_direct_gap_at": "near k = (0.24, −0.34, 0.1)", "band_gap_with_spin_orbit_eV": 0.8, "least_direct_gap_with_spin_orbit_eV": 1.01}, "structure": {"cell": {"a": 7.038, "b": 7.18, "c": 7.359, "alpha": 92.04, "beta": 104.47, "gamma": 118.98}, "sites": [["Re", "2i", 0.0133, 0.202, 0.0043], ["Re", "2i", 0.4287, 0.1787, 0.01], ["Te", "2i", 0.2209, 0.8366, 0.744], ["Te", "2i", 0.2505, 0.1168, 0.2946], ["Te", "2i", 0.2528, 0.6362, 0.1875], ["Te", "2i", 0.2782, 0.394, 0.785]], "relaxed_in": "r²SCAN+rVV10", "starting_structure": "a calculated one from the Alexandria database"}, "ground_state": {"method": "r²SCAN+rVV10", "program": "dft", "energy_above_hull_meV_per_atom": 57, "band_gap_eV": 0.55, "band_gap_with_spin_orbit_eV": 0.48, "magnetic_order": "none"}, "notes_on_the_results": {"on_the_method": {"known_error": "In our tests on 27 semiconductors to which it gave under 1 eV, HSE06 missed the measured gap by 0.2 eV on average."}}, "run_times": {"this_property": ["HSE06 single point with band energies (12 atoms, 60 k-points, bands at 9 k-points): 47 s on 32 vCPUs (AMD EPYC).", "HSE06 single point with band energies (12 atoms, 18 k-points, bands at 3 k-points): 26 s on 16 vCPUs (AMD EPYC).", "HSE06 single point (12 atoms, 60 k-points): 2.3 min on 32 vCPUs (AMD EPYC).", "HSE06+SOC single point with band energies (12 atoms, 18 k-points, bands at 3 k-points): 2.7 min on 32 vCPUs (AMD EPYC).", "Together these used 3.2 vCPU-hours."]}}